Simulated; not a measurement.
{"formula": "BaAu2S2", "space_group": "I4_1/amd", "property": "band gap", "method": {"name": "HSE06, without phonons or spin–orbit coupling, but for the values that name the coupling", "program": "dft", "known_error": "In our tests on 150 semiconductors to which it gave 1 to 4 eV, HSE06 missed the measured gap by 0.3 eV on average, and was up to about 1 eV too narrow in ionic ones."}, "notes": ["The change that spin–orbit coupling makes to the gap is from HSE06 made self-consistent with it.", "In our tests on 16 gaps under 4 eV, HSE06 with the coupling was 0.2 eV narrower than measured on average, and it can be 1 eV narrower in an ionic crystal.", "Coordinates of k are in the reciprocal axes of the conventional cell."], "structure": {"origin_choice": 2, "cell": {"a": 6.41, "c": 12.803}, "sites": [["Ba", "4a", 0, 0.75, 0.125], ["Au", "8d", 0, 0, 0.5], ["S", "8e", 0, 0.25, 0.1201]], "relaxed_in": "r²SCAN+rVV10", "starting_structure": "a measured one from the Crystallography Open Database"}, "values": {"band_gap_eV": 2.46, "gap_type": "indirect", "valence_top_at": "Γ", "conduction_bottom_at": "zone-boundary point k = (0, 0, 1)", "least_direct_gap_eV": 2.49, "least_direct_gap_at": "zone-boundary point k = (0, 0, 1)", "band_gap_with_spin_orbit_eV": 2.35, "least_direct_gap_with_spin_orbit_eV": 2.42}, "measured": ["The measured optical gap is 2.49 eV, at an unstated temperature, taken here to be of the form with space group I4_1/amd (Zhou et al., Inorganic Chemistry, 2017).", "A measured optical gap includes the effect of vibrations, which usually narrow it, by as much as 1 eV in the widest gaps. The exciton's binding lowers it too, and only some calculations include that. It can lie above a calculated one where the gap is indirect or forbidden, or where it is read from a Tauc plot, which depends on the kind of transition that is assumed."], "ground_state": {"method": "r²SCAN+rVV10", "program": "dft", "energy_above_hull_meV_per_atom": 0, "band_gap_eV": 1.79, "band_gap_with_spin_orbit_eV": 1.7, "magnetic_order": "none"}, "run_times": {"this_property": ["HSE06 single point with band energies (10 atoms, 32 k-points, bands at 1 k-point): 24 s on 16 vCPUs (AMD EPYC).", "HSE06 single point (10 atoms, 16 k-points): 11 s on 16 vCPUs (AMD EPYC).", "HSE06+SOC single point (10 atoms, 16 k-points): 57 s on 16 vCPUs (AMD EPYC).", "Together these used 25 vCPU-minutes."]}}